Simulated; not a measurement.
{"material": "amorphous SiO₂/largely crystalline HfO₂ with an oxide layer of 75% U and 25% Yb", "family": "dipole layers between amorphous silica and largely crystalline hafnia", "design": {"dopant": "U", "codopant": "Yb", "share": 25}, "added_cations_1e14_per_cm2": {"U": 5.44, "Yb": 1.81}, "method": "Learned potentials made this structure. NEP89 quenched the two films, and PET-MAD relaxed them, and then, with every mass set to 25 u, melted the middle of the stack at 5000 K, held it at 3200 K for 4.5 ps, cooled it to 1400 K in 9 ps and then to 100 K, and relaxed it. r²SCAN in VASP at 420 eV (PAW, Γ point, dipole correction) then relaxed it for up to 12 steps, towards 0.12 eV/Å. Atoms tagged 0 stayed where the potentials put them, and those tagged 2 moved as one body. A threshold shift is the vacuum step of a blank, which is the same stack with a layer of HfO₂, less this stack's. The learned potential is poor for open 4f shells, so it melted Lu in place of Yb, and only the DFT relaxation tells the two apart. There Yb is trivalent, with its 4f electrons held in the core, so their levels are left out of the gap. Our DFT code has no PAW file of Eu, Gd or Yb with 4f in the core, so VASP calculated these cells. The undoped ones are our DFT code's.", "check_against_measurements": "This method missed its check: for six elements, differences between mean shifts were 0.32 V off, where 0.25 was allowed and predicting no change gives 0.44. That supports a large change's direction, and not its size. The other quantities are unchecked. No measured shift was compared for U. No measured shift was compared for Yb.", "limits": "There is no silicon channel, gate metal or fixed charge, and the layer was put at the interface by hand. The potentials have no explicit long-range electrostatics. PET-MAD's energies favour large dipoles more than r²SCAN's do, so it probably exaggerates differences between layers. The slab's free faces can set its gap. The melt's height is fixed by an assumed volume for each oxide, which the added thickness mostly repeats.", "note": "This is one small glass. Its step scatters from glass to glass by 0.6 to 1.2 V, depending on the layer, so only the mean of many is a prediction. A state's shares are of its weight inside VASP's PAW spheres, and another division would give other shares.", "zero_of_the_shifts": "The blank only adds HfO₂ to HfO₂, which should shift nothing, yet its vacuum step lies 0.26 ± 0.05 V from that of the stack with no layer, for an unknown cause. So the zero of these shifts is unsure by about that much, and those from the blank were mostly more negative than the measured ones. This layer's mean shift is negative from the blank and positive from the stack with no layer, so the calculation doesn't show which way it moves a threshold.", "threshold_shift_of_all_cells_V": {"mean": -0.079, "standard_error": 0.065, "cells": 127, "mean_from_the_stack_with_no_layer": 0.186}, "r2SCAN": {"vacuum_step_hafnia_less_silica_eV": -0.394, "slab_gap_eV": 1.008, "highest_filled_state_shares": {"O": 0.92, "Si": 0.0, "Hf": 0.07, "U": 0.01, "Yb": 0.01}, "lowest_empty_state_shares": {"O": 0.03, "Si": 0.0, "Hf": 0.0, "U": 0.97, "Yb": 0.0}, "threshold_shift_V": -1.461, "largest_force_left_eV_per_angstrom": 0.277, "dopants": {"U": {"effective_coordination_number": 4.26, "oxygen_bond_angstrom": 1.997, "share_of_its_oxygens_on_Si": 0.21, "share_of_its_oxygens_on_Hf": 0.29}, "Yb": {"effective_coordination_number": 6.23, "oxygen_bond_angstrom": 2.257, "share_of_its_oxygens_on_Si": 0.36, "share_of_its_oxygens_on_Hf": 0.29}}, "Si_O_Si_bridges": 43, "oxygens_on_one_Si": 10, "O_O_bonds": 0}, "structure_from_the_learned_potentials": {"cell_angstrom": [10.5, 10.5, 30.0], "elements": "O O O O O O O O O O Si O O Si O Si O Si Si Si O O Si O Si Si O O O O O O O O O Si Si Si Si O O O O Si Si Si Si O O O O O O Si O Si Si Si O Si Si O O O Si O O O O O O O Hf O O Hf O O O Hf Hf O Hf O Hf Hf Hf Hf O Hf O O Hf O O O Hf Hf Hf O O O O O O O O O O O O Hf Hf O Hf Hf O O O Hf O O Hf O O O O O Hf O O O O O O Hf O O Hf O O O O Hf O O O O U O U O U O U Yb O O O O O U O O U O O Yb O O O O O", "tags": "00000010100110011001011100111000000101111111001101010010101110101011111111121122221111221121212211222221111222121122121111112121212212212211222211111111111111111111111111111", "positions_angstrom": [[5.554, 1.892, 6.21], [6.562, 4.452, 5.702], [10.26, 9.547, 7.647], [0.335, 1.472, 8.766], [4.855, 10.169, 7.575], [3.696, 0.195, 5.234], [8.297, 2.122, 11.349], [0.95, 10.071, 5.321], [10.087, 8.008, 12.074], [6.982, 8.707, 7.675], [5.445, 3.518, 6.504], [7.805, 3.234, 14.439], [5.275, 1.392, 11.411], [2.313, 3.588, 6.138], [0.058, 5.784, 7.913], [4.358, 6.411, 9.52], [3.976, 3.716, 10.947], [0.138, 5.9, 6.299], [1.889, 1.726, 8.37], [3.739, 8.1, 12.093], [4.656, 7.613, 8.48], [0.829, 6.899, 10.11], [2.745, 1.751, 16.365], [8.019, 4.196, 9.91], [2.177, 0.62, 5.694], [10.296, 10.442, 8.976], [2.764, 4.507, 14.855], [0.125, 0.568, 16.282], [9.997, 0.401, 12.145], [8.821, 9.131, 5.617], [3.919, 3.954, 6.046], [5.776, 3.847, 8.094], [0.394, 7.495, 5.949], [2.238, 0.575, 7.302], [6.264, 9.827, 5.434], [5.78, 10.334, 11.33], [7.304, 8.705, 6.062], [5.046, 2.926, 11.904], [1.285, 5.676, 9.177], [9.259, 9.601, 18.594], [8.861, 0.107, 9.726], [5.777, 5.627, 9.687], [4.139, 6.975, 11.018], [2.409, 3.271, 10.801], [7.601, 5.665, 6.144], [6.919, 4.729, 8.898], [8.665, 0.554, 11.297], [10.332, 2.949, 14.18], [7.612, 5.646, 7.767], [2.924, 5.836, 8.885], [9.173, 5.46, 5.698], [0.692, 9.534, 9.988], [2.057, 3.175, 7.685], [10.387, 9.056, 6.105], [4.724, 9.407, 12.126], [5.102, 0.3, 6.09], [2.856, 3.258, 13.85], [5.566, 8.991, 8.44], [1.336, 4.304, 10.114], [0.806, 8.264, 10.982], [7.933, 3.655, 11.447], [7.103, 7.134, 5.607], [3.792, 7.559, 13.608], [1.957, 2.213, 5.272], [9.176, 4.013, 14.017], [1.336, 4.87, 5.788], [5.802, 9.676, 9.859], [9.339, 9.829, 14.501], [2.025, 3.058, 12.406], [8.9, 4.491, 12.448], [2.539, 1.92, 9.861], [7.317, 10.285, 11.86], [4.554, 2.799, 19.523], [8.176, 9.599, 20.901], [8.301, 6.925, 21.158], [1.14, 7.142, 23.234], [4.64, 9.487, 21.027], [9.411, 5.39, 14.909], [8.14, 5.776, 24.71], [9.89, 4.477, 24.338], [4.643, 1.893, 23.237], [4.643, 5.773, 24.706], [10.011, 5.651, 20.587], [2.845, 4.079, 19.062], [1.153, 2.808, 19.359], [8.022, 8.097, 19.529], [6.388, 9.726, 24.336], [6.393, 4.48, 24.337], [1.014, 7.634, 14.308], [6.33, 0.194, 20.639], [6.389, 8.253, 22.944], [6.35, 9.26, 19.098], [1.14, 1.891, 23.238], [4.695, 1.611, 21.143], [1.139, 8.582, 24.759], [8.138, 0.524, 24.713], [4.67, 7.98, 19.475], [9.921, 0.234, 20.558], [9.888, 9.727, 24.337], [2.891, 3.003, 22.952], [9.891, 3.003, 22.95], [8.137, 8.583, 24.756], [4.644, 3.333, 24.763], [1.074, 9.658, 20.461], [8.269, 4.41, 20.76], [4.55, 6.801, 21.151], [5.869, 1.268, 18.936], [4.637, 0.524, 24.709], [9.89, 8.253, 22.947], [2.89, 8.254, 22.946], [2.858, 1.567, 19.269], [8.14, 7.141, 23.231], [2.808, 5.533, 20.638], [1.148, 6.794, 21.094], [4.639, 7.142, 23.232], [2.892, 4.477, 24.339], [1.022, 1.645, 21.08], [1.141, 5.772, 24.707], [4.556, 4.302, 20.914], [6.351, 5.294, 20.707], [6.433, 6.745, 19.396], [8.12, 3.888, 17.232], [9.313, 5.546, 17.154], [2.375, 1.974, 14.751], [8.141, 3.334, 24.763], [9.427, 6.728, 18.836], [9.888, 5.724, 22.751], [6.351, 3.798, 19.213], [8.14, 1.89, 23.238], [4.531, 4.693, 17.168], [1.14, 3.331, 24.766], [2.883, 0.475, 22.752], [9.624, 7.857, 16.103], [2.89, 5.726, 22.752], [9.886, 0.475, 22.753], [2.862, 0.011, 20.557], [4.64, 8.581, 24.76], [6.388, 0.475, 22.752], [8.283, 3.061, 19.292], [3.614, 9.559, 18.782], [1.137, 0.523, 24.711], [6.392, 5.725, 22.749], [6.393, 3.004, 22.949], [2.889, 9.728, 24.337], [4.931, 9.265, 15.415], [6.393, 3.787, 11.925], [2.214, 8.504, 11.729], [2.149, 10.09, 13.908], [9.077, 10.109, 16.604], [7.414, 7.626, 14.197], [2.766, 5.156, 17.03], [7.548, 6.532, 16.8], [6.362, 3.338, 15.907], [4.439, 2.969, 13.434], [9.619, 7.687, 14.115], [0.35, 0.973, 13.926], [7.305, 9.398, 16.594], [3.173, 6.582, 18.919], [2.794, 0.125, 16.511], [5.993, 5.016, 15.216], [0.945, 5.599, 16.963], [2.787, 8.812, 15.078], [4.334, 2.093, 16.673], [1.094, 4.288, 20.791], [6.177, 7.521, 15.758], [9.887, 1.674, 19.039], [6.888, 1.606, 16.355], [5.002, 10.489, 17.373], [3.028, 7.329, 16.198], [10.005, 4.259, 18.848], [8.004, 1.675, 20.897], [1.788, 2.791, 17.172], [5.22, 7.645, 17.363]]}, "structure_after_r2SCAN": {"cell_angstrom": [10.5, 10.5, 30.0], "elements": "O O O O O O O O O O Si O O Si O Si O Si Si Si O O Si O Si Si O O O O O O O O O Si Si Si Si O O O O Si Si Si Si O O O O O O Si O Si Si Si O Si Si O O O Si O O O O O O O Hf O O Hf O O O Hf Hf O Hf O Hf Hf Hf Hf O Hf O O Hf O O O Hf Hf Hf O O O O O O O O O O O O Hf Hf O Hf Hf O O O Hf O O Hf O O O O O Hf O O O O O O Hf O O Hf O O O O Hf O O O O U O U O U O U Yb O O O O O U O O U O O Yb O O O O O", "tags": "00000010100110011001011100111000000101111111001101010010101110101011111111121122221111221121212211222221111222121122121111112121212212212211222211111111111111111111111111111", "positions_angstrom": [[5.554, 1.892, 6.21], [6.562, 4.452, 5.702], [10.26, 9.547, 7.647], [0.335, 1.472, 8.766], [4.855, 10.169, 7.575], [3.696, 0.195, 5.234], [8.192, 2.044, 11.211], [0.95, 10.071, 5.321], [10.034, 8.029, 12.031], [6.982, 8.707, 7.675], [5.445, 3.518, 6.504], [7.603, 2.978, 14.34], [5.194, 1.304, 11.422], [2.313, 3.588, 6.138], [0.058, 5.784, 7.913], [4.346, 6.394, 9.495], [3.923, 3.676, 11.027], [0.138, 5.9, 6.299], [1.889, 1.726, 8.37], [3.681, 8.036, 12.063], [4.656, 7.613, 8.48], [0.798, 6.872, 10.105], [2.54, 1.394, 16.388], [8.009, 4.229, 9.936], [2.177, 0.62, 5.694], [10.296, 10.442, 8.976], [2.592, 4.238, 14.845], [0.17, -0.015, 16.219], [9.915, 0.364, 12.123], [8.821, 9.131, 5.617], [3.919, 3.954, 6.046], [5.776, 3.847, 8.094], [0.394, 7.495, 5.949], [2.238, 0.575, 7.302], [6.264, 9.827, 5.434], [5.732, 10.256, 11.359], [7.304, 8.705, 6.062], [4.993, 2.832, 11.927], [1.274, 5.654, 9.177], [9.064, 8.961, 18.448], [8.838, 0.042, 9.692], [5.768, 5.62, 9.678], [4.109, 6.921, 10.999], [2.37, 3.212, 10.817], [7.601, 5.665, 6.144], [6.919, 4.729, 8.898], [8.596, 0.486, 11.252], [10.166, 2.655, 14.226], [7.612, 5.646, 7.767], [2.908, 5.818, 8.871], [9.173, 5.46, 5.698], [0.693, 9.536, 9.977], [2.057, 3.175, 7.685], [10.387, 9.056, 6.105], [4.708, 9.302, 12.172], [5.102, 0.3, 6.09], [2.766, 2.999, 13.848], [5.566, 8.991, 8.44], [1.334, 4.284, 10.139], [0.77, 8.251, 10.949], [7.875, 3.573, 11.417], [7.103, 7.134, 5.607], [3.624, 7.399, 13.552], [1.957, 2.213, 5.272], [9.029, 3.739, 14.029], [1.336, 4.87, 5.788], [5.757, 9.638, 9.878], [9.173, 9.585, 14.447], [1.967, 2.875, 12.401], [8.856, 4.315, 12.482], [2.549, 1.892, 9.852], [7.274, 10.22, 11.864], [4.242, 2.264, 19.308], [7.891, 9.036, 20.708], [7.959, 6.345, 20.984], [0.808, 6.552, 23.051], [4.363, 8.902, 20.879], [9.219, 5.08, 14.965], [7.808, 5.187, 24.527], [9.558, 3.888, 24.156], [4.31, 1.303, 23.054], [4.31, 5.184, 24.523], [9.675, 5.039, 20.467], [2.538, 3.597, 18.845], [0.784, 2.263, 19.154], [7.727, 7.513, 19.37], [6.056, 9.136, 24.153], [6.061, 3.891, 24.154], [0.84, 7.23, 14.169], [6.067, -0.366, 20.51], [6.056, 7.664, 22.761], [6.079, 8.756, 18.936], [0.807, 1.302, 23.055], [4.378, 1.011, 20.914], [0.807, 7.992, 24.576], [7.806, -0.066, 24.531], [4.404, 7.49, 19.332], [9.649, -0.332, 20.403], [9.556, 9.138, 24.154], [2.559, 2.413, 22.77], [9.558, 2.414, 22.768], [7.805, 7.993, 24.573], [4.311, 2.744, 24.58], [0.826, 9.151, 20.26], [7.894, 3.831, 20.604], [4.235, 6.228, 20.962], [5.832, 0.836, 18.831], [4.304, -0.066, 24.526], [9.558, 7.663, 22.764], [2.558, 7.665, 22.764], [2.511, 1.079, 19.153], [7.807, 6.552, 23.049], [2.48, 4.994, 20.487], [0.814, 6.203, 20.928], [4.307, 6.552, 23.049], [2.559, 3.888, 24.156], [0.606, 1.124, 20.885], [0.809, 5.183, 24.524], [4.204, 3.727, 20.711], [5.991, 4.758, 20.542], [6.116, 6.233, 19.247], [7.724, 3.493, 17.052], [9.092, 5.021, 17.121], [2.351, 1.678, 14.729], [7.809, 2.745, 24.581], [9.184, 6.172, 18.765], [9.555, 5.135, 22.568], [6.003, 3.333, 19.022], [7.808, 1.301, 23.056], [4.355, 4.454, 17.011], [0.807, 2.741, 24.584], [2.55, -0.114, 22.57], [9.595, 7.7, 16.011], [2.558, 5.137, 22.57], [9.554, -0.115, 22.571], [2.616, -0.506, 20.388], [4.308, 7.992, 24.577], [6.055, -0.114, 22.57], [7.845, 2.447, 19.197], [3.436, 9.123, 18.613], [0.805, -0.067, 24.528], [6.06, 5.136, 22.566], [6.061, 2.414, 22.767], [2.556, 9.139, 24.154], [4.805, 8.84, 15.358], [6.338, 3.693, 11.911], [2.193, 8.487, 11.656], [1.991, 9.757, 13.881], [8.99, 9.728, 16.588], [7.436, 7.355, 14.052], [2.54, 4.81, 17.005], [7.479, 6.357, 16.787], [6.071, 3.088, 15.728], [4.396, 2.809, 13.487], [9.475, 7.424, 13.994], [0.263, 0.69, 13.939], [7.106, 9.111, 16.491], [2.865, 6.124, 18.773], [2.773, -0.234, 16.38], [5.928, 4.87, 15.128], [0.674, 5.147, 17.008], [2.588, 8.48, 15.077], [4.02, 1.85, 16.983], [0.791, 3.734, 20.567], [6.09, 7.209, 15.67], [9.489, 1.057, 18.789], [6.389, 1.285, 16.087], [4.937, 10.074, 17.283], [2.775, 6.954, 16.137], [9.599, 3.647, 18.704], [7.718, 1.116, 20.793], [1.358, 2.26, 17.062], [5.03, 7.179, 17.211]]}, "run_times": ["melt and quench of 2 cells with the learned potential PET-MAD, 64 runs (173 atoms): 2,969 to 5,810 s each on 4 vCPUs (AMD EPYC, Intel Xeon).", "r²SCAN relaxation in VASP, 127 runs (173 atoms): 1,730 to 6,597 s each on 16 vCPUs (AMD EPYC, Intel Xeon).", "HSE06 single point in VASP, 4 runs (173 atoms): 1,782 to 3,195 s each on 16 vCPUs (AMD EPYC, Intel Xeon).", "r²SCAN relaxation in VASP, with no result as it passed its time limit: 24,004 s on 16 vCPUs (Intel Xeon)."]}